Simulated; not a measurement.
{"step": "SiHI* → SiH* + I*", "face": "CsCl-type RuSi(110)", "about": "Part of a network of reactions for the thermal atomic layer deposition of RuSi on itself. The slab was cut from the crystal at rev-vdW-DF2's lattice (a = 2.931 Å), and is 6.3 Å thick, with its lowest 50% of atoms held and Ru and Si outermost. In rev-vdW-DF2 it had the lowest surface energy of 8 endings of 5 low-index faces that aren't polar, each in its smallest cell, at chemical potentials midway between those of the film's equilibria with its two neighbouring solids. In rev-vdW-DF2's tests of this slab with Cl, CO and an adatom, a finer k-mesh than the energies' moved an energy of adsorption by up to 0.03 eV (1.5%), a wider cell (where the site was the same) by 0.02 eV (1.1%), and more held layers by 0.04 eV (2.2%), where the percentages are of those energies' mean size. The film is taken to be this form of the crystal, though it may grow in another, or be amorphous.", "method": "Plane-wave PAW DFT in our DFT code. rev-vdW-DF2 made the structures and vibrations, from starts that learned potentials proposed, and r²SCAN+rVV10, optB88-vdW and RPBE are single points on those structures. optB88-vdW is close kin to rev-vdW-DF2, so their agreement shows little, and RPBE has no dispersion, so it binds large fragments too weakly. A star marks what is adsorbed. Each fragment is alone in its cell on a clean face, where a film that grows is crowded and rough. Energies are electronic, with no zero-point energy unless they say so. The slab is Ru32Si32, with its lowest 32 atoms held, in a cell of 0.97 nm² by 22.5 Å, with a dipole correction. Its k-mesh is 2×2 shifted for structures and 3×3 for energies, which are extrapolated from a Gaussian smearing of 0.2 eV. Each energy had a search for lower electronic states. rev-vdW-DF2's also tested for a magnet, and the other methods have spin only where it found one. Wavenumbers are with the slab held still, so by the reduced mass the stretch of a bond to one of its atoms is too low, by up to about half where that atom is much the lighter. Reactants and products are each at their lowest found, and apart, from runs that aren't among those timed here. Atoms count as bonded within 1.22 times the sum of their covalent radii plus 0.1 Å, and hollows of different stacking aren't told apart.", "search": "The learned potential PET-MAD began 18 scans and 40 guesses with the bonds half made, and refined the lowest, which it also tried at 24 other places. Another learned potential climbed from 32 copies of the lowest tops. DFT tried 4 of the lowest paths, and a lower one may exist. Moves between sites and conformers are taken to be faster than the step. One calculator jumped between all these structures, which is the likely cause of any warning on its trajectory's energy.", "known_errors": ["Against 15 barriers of small molecules on Ru, Rh, Ir and NiAl, derived from measurements (three are those of functionals that match molecular beams, one of them RPBE), the mean absolute error was 0.41 eV (46% of the mean size) in rev-vdW-DF2, 0.50 (55%) in r²SCAN+rVV10, 0.35 (39%) in optB88-vdW and 0.16 (18%) in RPBE. On average rev-vdW-DF2 put the 7 from the gas 0.56 eV (77%) too low, the 5 splittings on the surface 0.29 eV (31%) too low and the 3 recombinations 0.28 eV (22%) too high. In rev-vdW-DF2, 29 differences between them of over 0.2 eV (0.87 on average) were 58% off, and 86% had the right sign. So rev-vdW-DF2 missed our pass mark (0.2 eV and 25%, with differences under 50% off and 85% right in sign). RPBE met it. Trends between faces are barely tested. No measured case had a halogen, a precursor or a large ligand, or was on Mo or a silicide.", "A random 162 steps were searched again on PET-MAD alone, about three times as hard and from another seed. In rev-vdW-DF2 its top was over 0.1 eV lower (about 14% of a typical barrier) in 24, and that much higher in 11. Only 10 of the lower ones were converged saddles that lead to the products, and those were at most 0.5 eV lower.", "As a test of the program alone, VASP made r²SCAN+rVV10 single points on the same structures for 1099 steps of smaller fragments without spin. Its barriers differed from our DFT code's by a mean 0.004 eV (0.6% of their mean size), and by at most 0.03."], "outcome": "The top is a saddle that was converged on DFT's forces, with a negative curvature along its mode. DFT relaxations from its two sides gave the structures before and after it. Those could stop at 0.05 eV/Å, so either may be a shelf and no true minimum. The saddle's mode hardly changes the reacting Si–I distance, so it's mainly another motion, such as a turn, a slide or an approach to the slab.", "top_above_the_reactants_eV": {"rev-vdW-DF2": 0.04, "r²SCAN+rVV10": 0.03, "optB88-vdW": 0.07, "RPBE": 0.12, "range": "0.09 eV, of values near zero (0.04 eV without RPBE)"}, "reaction_energy_eV": {"rev-vdW-DF2": -0.25, "r²SCAN+rVV10": -0.3, "optB88-vdW": -0.16, "RPBE": -0.02, "range": "0.28 eV, 153% of their mean size (0.14 eV without RPBE)", "signs": "too near zero to tell"}, "rates": {"about": "By transition-state theory, at kT/h over the highest in free energy of the top and the two sides, with no tunnelling, diffusion or count of equivalent paths. Where two fragments meet, a constant is per site, and is to be multiplied by both coverages. The adsorbate's atoms vibrate harmonically on a rigid slab, with imaginary modes and those under 50 cm⁻¹ raised to that, which understates the entropy of what is loosely bound.", "°C": [200, 300, 400], "forward": {"rev-vdW-DF2_zero_point_change_to_the_top_eV": -0.01, "rev-vdW-DF2_prefactor_over_the_top_at_300_°C_per_s": "1.5e+12", "log10_rate_constant_per_s": {"rev-vdW-DF2": [11.8, 11.9, 11.9], "r²SCAN+rVV10": [11.9, 12.0, 12.0], "optB88-vdW": [11.5, 11.6, 11.7], "RPBE": [11.0, 11.2, 11.3], "range": [0.9, 0.8, 0.7], "range_without_RPBE": [0.4, 0.4, 0.3]}}, "backward": {"rev-vdW-DF2_zero_point_change_to_the_top_eV": 0.01, "rev-vdW-DF2_prefactor_over_the_top_at_300_°C_per_s": "1.2e+12", "log10_rate_constant_per_s": {"rev-vdW-DF2": [8.8, 9.4, 9.8], "r²SCAN+rVV10": [8.4, 9.0, 9.5], "optB88-vdW": [9.6, 10.0, 10.3], "RPBE": [10.4, 10.7, 10.9], "range": [2.0, 1.7, 1.4], "range_without_RPBE": [1.2, 1.0, 0.8]}}}, "in_rev-vdW-DF2": {"apart": {"SiHI*": "Si to 2 Ru and 1 Si", "I*": "I to 2 Ru", "SiH*": "Si to 2 Ru and 1 Si"}, "along_the_path": {"before": {"eV_against_the_top_on_the_structures_mesh": -0.04, "parting_Si1–I3_Å": 2.51, "bonded": "Si to 2 Ru and 1 Si"}, "top": {"eV_against_the_top_on_the_structures_mesh": 0.0, "parting_Si1–I3_Å": 2.63, "bonded": "Si to 2 Ru and 1 Si"}, "after": {"eV_against_the_top_on_the_structures_mesh": -0.31, "parting_Si1–I3_Å": 3.6, "bonded": "Si to 2 Ru and 2 Si; I to 2 Ru and 1 Si"}}, "at_the_top": {"bonds_to_the_slab_Å": {"Si1–Ru(s)": [2.4, 2.42], "Si1–Si(s)": [2.74]}, "own_bonds_Å": {"Si1–H2": 1.5, "Si1–I3": 2.63}, "bader_charge_e": 0.18, "bader_charges_e": {"Si1": 1.18, "H2": -0.61, "I3": -0.39}, "work_function_eV": {"clean": 5.14, "with_it": 5.15}, "d_band_centre_of_the_bonded_atoms_when_clean_eV": -1.33, "largest_move_of_a_slab_atom_Å": 0.16, "wavenumbers_cm-1": "21i 25 79 195 230 328 451 659 2087", "structure_Å": "Si1 0.00 0.00 1.85; H2 -0.62 0.49 3.12; I3 1.83 -1.50 2.99; Si(s) 1.57 -1.03 -0.15; Ru(s) 0.66 1.34 -0.06; Ru(s) -1.03 -1.00 -0.08"}}, "run_times": ["a search for a fragment's poses with the learned potential PET-MAD (67 atoms): 106 s on 16 vCPUs (AMD EPYC).", "a search for a step's saddles with the learned potential PET-MAD (67 atoms): 314 s on 16 vCPUs (AMD EPYC).", "rev-vdW-DF2 search for a saddle and its ends in our DFT code, with the learned potential PET-MAD choosing the steps, 2 runs (67 atoms): 149 to 474 s each on 16 vCPUs (AMD EPYC).", "rev-vdW-DF2 relaxation of a slab in our DFT code (64 atoms): 22 s on 16 vCPUs (AMD EPYC).", "rev-vdW-DF2 single point on a slab in our DFT code, with a search for lower electronic states, 3 runs (64 to 67 atoms): 13 to 177 s each on 16 vCPUs (AMD EPYC).", "r²SCAN+rVV10 single point on a slab in our DFT code, with a search for lower electronic states, 2 runs (64 to 67 atoms): 57 to 68 s each on 16 vCPUs (AMD EPYC).", "optB88-vdW single point on a slab in our DFT code, with a search for lower electronic states, 2 runs (64 to 67 atoms): 25 to 28 s each on 16 vCPUs (AMD EPYC).", "RPBE single point on a slab in our DFT code, with a search for lower electronic states, 2 runs (64 to 67 atoms): 15 to 23 s each on 16 vCPUs (AMD EPYC).", "searches for saddles and their ends with a learned potential, and not DFT (67 atoms): 20 s on one shared H100.", "rev-vdW-DF2 force constants of an adsorbate by finite differences in our DFT code (67 atoms): 131 s on 16 vCPUs (AMD EPYC)."]}